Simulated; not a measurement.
{"formula": "Co3Mn(PO4)4", "space_group": "Pm", "property": "band gap and magnetic moments under pressure", "method": {"name": "r²SCAN+U (U = 2.3 eV on Co and 1.7 eV on Mn), from cells of slightly less and more volume with the shape and atoms relaxed, at 0 K", "program": "dft", "known_error": "In our tests of r²SCAN on nine mostly stiff crystals without moments, the gap's dE/d ln V was on average 1.0 eV from the measured one and its dE/dP 7 meV per GPa, though a soft crystal's error per GPa can be many times that, and those tests say nothing of a magnet's slopes."}, "notes": ["The remaining notes are on the crystal's structure and ground state.", "In our tests on oxides, the gap in r²SCAN with a U missed measured ones by 0.5 eV on average, and was about as often too wide as too narrow.", "r²SCAN+U can choose the wrong magnetic order, or give one to a crystal that really has none."], "caution": "Some of these results are doubtful; see the notes after them.", "structure": {"cell": {"a": 4.781, "b": 5.83, "c": 9.62, "beta": 90.06}, "sites": [["Co", "1a", 0, 0, 0], ["Co", "1a", 0.3885, 0, 0.5059], ["Co", "1b", 0.4974, 0.5, 0.9604], ["Mn", "1b", 0.8703, 0.5, 0.4511], ["P", "1a", 0.5622, 0, 0.8241], ["P", "1a", 0.8401, 0, 0.3217], ["P", "1b", 0.0602, 0.5, 0.138], ["P", "1b", 0.3352, 0.5, 0.6366], ["O", "1a", 0.1528, 0, 0.3502], ["O", "1a", 0.2482, 0, 0.8524], ["O", "1a", 0.6062, 0, 0.6668], ["O", "1a", 0.7926, 0, 0.1649], ["O", "1b", 0.1065, 0.5, 0.2953], ["O", "1b", 0.2958, 0.5, 0.7947], ["O", "1b", 0.651, 0.5, 0.6102], ["O", "1b", 0.7461, 0.5, 0.1099], ["O", "2c", 0.2122, 0.2939, 0.0686], ["O", "2c", 0.1862, 0.2925, 0.5686], ["O", "2c", 0.713, 0.2065, 0.8933], ["O", "2c", 0.6871, 0.2053, 0.3918]], "relaxed_in": "r²SCAN+U (U = 2.3 eV on Co and 1.7 eV on Mn)", "starting_structure": "a calculated one from the Materials Project"}, "values": {"gap_slope_with_pressure_meV_per_GPa": null, "gap_slope_with_log_volume_eV": null, "least_direct_gap_slope_with_log_volume_eV": 3.75, "log_moment_slope_with_log_volume": 0.12, "hydrostatic_bulk_modulus_GPa": 60.2}, "ground_state": {"method": "r²SCAN+U", "program": "dft", "energy_above_hull_meV_per_atom": 45, "band_gap_eV": 0.8, "magnetic_order": "antiferromagnetic", "kind_of_order_is_decided_in_this_method": false}, "notes_on_the_results": {"notes": ["With 2% less and more volume (steps of 0.02 in ln V), and the shape and atoms relaxed, in the same magnetic order, the pressure changes by +1.25 and −1.16 GPa, which is a bulk modulus of 60.2 GPa. Each 1% of volume changes a by 0.33%, b by 0.46% and c by 0.21%, and the angles too.", "The r²SCAN+U gap changes by −123 meV when squeezed and by +103 meV when stretched. Those make no single slope. The squeezed side alone gives a dE/d ln V of 6.16 eV and the stretched side 5.14, and neither counts as a result.", "The least direct gap changes by −81 meV when squeezed and by +69 meV when stretched, so its dE/d ln V is 3.75 eV and its dE/dP is −62.3 meV per GPa.", "The integral of the spin density's size, which is 0.64 μB per atom, changes by −0.26% when squeezed and by +0.24% when stretched, so d ln m/d ln V is 0.12."]}, "run_times": {"this_property": ["r²SCAN+U relaxation in a fixed cell, 9 runs (48 atoms, 84 k-points, spin-polarised): from 1.8 min (2 steps) to 3.6 min (7 steps) on 16 vCPUs (AMD EPYC), summing to 26 min.", "r²SCAN+U single point with band energies, 3 runs (48 atoms, 84 k-points, bands at 38 k-points, spin-polarised): 76 to 91 s each on 16 vCPUs (AMD EPYC), summing to 4.0 min.", "Together these used 7.9 vCPU-hours."]}}